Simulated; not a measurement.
{"formula": "TlCaVF6", "space_group": "Imma", "property": "refractive index and optical absorption", "method": {"name": "r²SCAN+U by independent particles, moved to HSE06's gap, without excitons, local fields, phonons or spin–orbit coupling", "program": "dft", "known_error": "We have no test on magnets, and in our tests on 54 other crystals with direct gaps over 1.2 eV, it missed the refractive index measured below the gap by 3% on average."}, "notes": ["In a magnet one shift for all transitions is crude, and those within an ion's own shell, which colour many such crystals, are missing. If p, d or f levels of Tl form a band edge, spin–orbit coupling mixes them, which can brighten a weak or forbidden transition, though not one that parity forbids, and can shrink the spread between polarisations.", "The onsets share the error of HSE06's gap. In our tests on 44 magnetic insulators of 3d metals, HSE06 missed the measured gap, mostly an edge of absorption, by 0.7 eV on average, and was usually too wide.", "Coordinates of k are in the reciprocal axes of the conventional cell.", "The remaining notes are on the crystal's structure and ground state.", "In our tests on five chlorides and bromides, the gap in r²SCAN with a U was up to 1.5 eV too narrow. We have tested no fluoride, whose gap may be several eV too narrow.", "r²SCAN+U can choose the wrong magnetic order, or give one to a crystal that really has none."], "caution": "Some of these results are doubtful; see the notes after them.", "values": {"refractive_index_at_long_wavelengths": 1.59, "electronic_permittivity": 2.53, "refractive_index_at_589_nm": 1.61, "refractive_index_at_589_nm_by_polarisation": {"along a": 1.62, "along b": 1.57, "along c": 1.62}, "birefringence_at_long_wavelengths": 0.046, "birefringence_at_589_nm": 0.048, "abbe_number": 53, "onset_of_direct_absorption_at_1_per_μm_eV": 5.82, "onset_above_band_gap_eV": 2.21, "onset_of_direct_absorption_at_10_per_μm_eV": 5.92, "direct_absorption_at_589_nm_per_μm": 0, "efficiency_of_an_ideal_solar_cell_0.5_μm_thick_by_direct_absorption_percent": 0.1}, "structure": {"cell": {"a": 7.518, "b": 7.401, "c": 10.087}, "sites": [["Tl", "4e", 0, 0.25, 0.6446], ["Ca", "4c", 0.25, 0.25, 0.25], ["V", "4a", 0, 0, 0], ["F", "4e", 0, 0.25, 0.3642], ["F", "4e", 0, 0.25, 1.0724], ["F", "16j", 0.1801, -0.0282, 0.1314]], "relaxed_in": "r²SCAN+U (U = 1 eV on V)", "starting_structure": "a calculated one from the Alexandria database"}, "ground_state": {"method": "r²SCAN+U", "program": "dft", "energy_above_hull_meV_per_atom": 41, "magnetic_order": "ferromagnetic", "kind_of_order_is_decided_in_this_method": false}, "notes_on_the_results": {"notes": ["Every transition is moved up by 1.75 eV, which makes the least direct gap 3.68 eV, as in HSE06. The band gap in HSE06 is 3.61 eV, and without phonons nothing is absorbed between the two.", "The transition across r²SCAN+U's least direct gap, at the zone-boundary point k = (0.5, 0, 0.5), is forbidden or nearly so: its Kane energy 2|p|²/m is under 0.01 eV. No transition at that point up to 3.0 eV higher has a mean Kane energy of 1 eV.", "Direct absorption that is under 1 per μm, but can still matter in a thick piece, begins at the least direct gap of 3.68 eV.", "Some polarisation reaches 1 per μm at 3.89 eV, but from 3.95 to 5.79 eV none does, and only at 5.88 eV do they all. By axis, it is first reached at 5.88 eV along a, 3.89 eV along b and 5.82 eV along c. In between, the strongest absorption falls back to 0.00 per μm, at 4.24 eV.", "Up to 11 eV, the mean ε₂, smoothed by 0.1 eV, has peaks of 0.43 at 6.0 eV, 0.60 at 7.2 eV and 3.5 at 10.0 eV.", "A weaker band lies below the main absorption, and the onset at 1 per μm may be either's.", "The remaining notes are on the crystal's structure and ground state.", "The crystal's relaxation moved far from the starting structure.", "The magnetic order is undecided, since the lowest states are too close to rank with confidence.", "The gap depends on the order: in r²SCAN+U and on the same k-points, another state, with opposed spins and no net moment, has a gap that is 0.07 eV wider."]}, "run_times": {"this_property": ["HSE06 single point with band energies (18 atoms, 3×3×3 k-mesh, bands at 6 k-points, spin-polarised): 1.7 min on 16 vCPUs (Intel Xeon).", "r²SCAN+U single point with independent-particle optics (18 atoms, 144 k-points, 72-point k-mesh for the optics, 159 bands, k·p interpolation between the k-points, spin-polarised): 62 s on 16 vCPUs (Intel Xeon).", "r²SCAN+U single point with independent-particle optics (18 atoms, 144 k-points, 1 k-point for the optics, 47 empty bands, spin-polarised): 32 s on 16 vCPUs (Intel Xeon).", "Together these used 52 vCPU-minutes."]}}